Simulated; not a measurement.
{"formula": "C16H14BN6Tl", "space_group": "P2_1", "property": "band gap under pressure", "method": {"name": "r²SCAN+rVV10, from cells of slightly less and more volume with the shape and atoms relaxed, at 0 K", "program": "dft", "known_error": "In our tests of r²SCAN on nine mostly stiff crystals without moments, the gap's dE/d ln V was on average 1.0 eV from the measured one and its dE/dP 7 meV per GPa, though a soft crystal's error per GPa can be many times that."}, "notes": ["Its molecules, chains or layers are only weakly bound to one another, so the modulus, and any slope per GPa, is rough.", "The slopes leave out spin–orbit coupling, which can change them.", "The remaining notes are on the crystal's structure and ground state.", "The gap in r²SCAN+rVV10 is typically 20 to 30% too narrow, by our tests."], "values": {"gap_slope_with_pressure_meV_per_GPa": -160, "gap_slope_with_log_volume_eV": 2.04, "least_direct_gap_slope_with_log_volume_eV": 2.07, "hydrostatic_bulk_modulus_GPa": 12.8}, "structure": {"cell": {"a": 10.396, "b": 6.347, "c": 12.059, "beta": 98.89}, "sites": [["Tl", "2a", 0.2369, 0.0019, 0.2557], ["B", "2a", 0.4909, 0.2337, 0.7918], ["C", "2a", 0.0388, 0.2977, 0.9064], ["C", "2a", 0.0506, 0.525, 0.2033], ["C", "2a", 0.0522, 0.8927, 0.8364], ["C", "2a", 0.0763, 0.6755, 0.5745], ["C", "2a", 0.1443, 0.1768, 0.9521], ["C", "2a", 0.143, 0.3529, 0.6432], ["C", "2a", 0.152, 0.9671, 0.9181], ["C", "2a", 0.1648, 0.6751, 0.4996], ["C", "2a", 0.2349, 0.3377, 0.5718], ["C", "2a", 0.2479, 0.5022, 0.4971], ["C", "2a", 0.2574, 0.8317, 0.9688], ["C", "2a", 0.3066, 0.6452, 0.9284], ["C", "2a", 0.3455, 0.4923, 0.4228], ["C", "2a", 0.4053, 0.5851, 0.0128], ["C", "2a", 0.4429, 0.3387, 0.4212], ["C", "2a", 0.4871, 0.9075, 0.6602], ["N", "2a", 0.059, 0.7242, 0.1689], ["N", "2a", 0.0636, 0.5181, 0.6459], ["N", "2a", 0.3229, 0.8794, 0.0708], ["N", "2a", 0.3571, 0.6435, 0.3464], ["N", "2a", 0.4123, 0.7272, 0.0968], ["N", "2a", 0.4598, 0.5899, 0.2969], ["H", "2a", 0.0124, 0.8102, 0.5777], ["H", "2a", 0.0322, 0.4613, 0.9312], ["H", "2a", 0.0532, 0.7331, 0.8043], ["H", "2a", 0.1308, 0.47, 0.265], ["H", "2a", 0.133, 0.2259, 0.7016], ["H", "2a", 0.1686, 0.809, 0.4446], ["H", "2a", 0.2211, 0.2455, 0.0121], ["H", "2a", 0.2775, 0.568, 0.8488], ["H", "2a", 0.2966, 0.1996, 0.5755], ["H", "2a", 0.3868, 0.1655, 0.8082], ["H", "2a", 0.4042, 0.84, 0.6912], ["H", "2a", 0.4606, 0.1992, 0.4722], ["H", "2a", 0.4717, 0.4537, 0.0187], ["H", "2a", 0.4861, 0.4139, 0.7578]], "relaxed_in": "r²SCAN+rVV10", "starting_structure": "a measured one from the Crystallography Open Database"}, "ground_state": {"method": "r²SCAN+rVV10", "program": "dft", "energy_above_hull_meV_per_atom": 259, "band_gap_eV": 3.27, "band_gap_with_spin_orbit_eV": 3.24, "magnetic_order": "none"}, "notes_on_the_results": {"notes": ["With 2% less and more volume (steps of 0.02 in ln V), and the shape and atoms relaxed, the pressure changes by +0.28 and −0.23 GPa, which is a bulk modulus of 12.8 GPa. Each 1% of volume changes a by 0.10%, b by 0.59% and c by 0.28%, and the angles too.", "The r²SCAN+rVV10 gap changes by −43 meV when squeezed and by +38 meV when stretched, so dE/d ln V is 2.04 eV and dE/dP is −159.8 meV per GPa.", "The least direct gap changes by −43 meV when squeezed and by +40 meV when stretched, so its dE/d ln V is 2.07 eV and its dE/dP is −162.6 meV per GPa."]}, "run_times": {"this_property": ["r²SCAN+rVV10 relaxation in a fixed cell, 9 runs (76 atoms, 48 k-points): from 28 s (1 step) to 5.5 min (11 steps) on 16 vCPUs, summing to 25 min.", "r²SCAN+rVV10 single point with band energies, 3 runs (76 atoms, 12 k-points, bands at 26 k-points): 30 to 41 s each on 16 vCPUs (Intel Xeon), summing to 1.8 min.", "Together these used 7.2 vCPU-hours."]}}